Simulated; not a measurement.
{"formula": "TaTe2", "space_group": "P6_3/mmc", "property": "a calculation that gave no result", "of": {"calculation": "magnetocrystalline anisotropy", "settings": {"functional": "r2SCAN", "self-consistent": false}}, "method": {"name": "magnetocrystalline anisotropy, for the crystal as relaxed in r²SCAN+rVV10", "program": "dft"}, "notes": ["The remaining notes are on the crystal's structure and ground state.", "The magnetic orders were compared without spin–orbit coupling, which is strong on Ta, and can change which is lowest.", "r²SCAN+rVV10 can give a metal moments that are too large, or that the real one lacks, and can choose the wrong order."], "caution": "The crystal's structure or ground state is in some doubt; see the notes after the results.", "structure": {"cell": {"a": 3.692, "c": 14.027}, "sites": [["Ta", "2b", 0, 0, 0.25], ["Te", "4f", "1/3", "2/3", 0.1206]], "relaxed_in": "r²SCAN+rVV10", "starting_structure": "a calculated one from the Alexandria database"}, "ground_state": {"method": "r²SCAN+rVV10", "program": "dft", "energy_above_hull_meV_per_atom": 26, "magnetic_order": "antiferromagnetic", "kind_of_order_is_decided_in_this_method": false}, "notes_on_the_results": {"notes": ["The anisotropy is not settled, since the spins' response to spin–orbit coupling could not be solved.", "The remaining notes are on the crystal's structure and ground state.", "The crystal lies 26 meV per atom above another structure of this formula, one from the Materials Project in space group C2/m.", "The magnetic order is undecided, since the lowest states are too close to rank with confidence."]}, "run_times": {"this_calculation": ["r²SCAN single point with force-theorem magnetic anisotropy, stopped by an error (6 atoms, 300 k-points, spin-polarised): 28 s on 16 vCPUs (AMD EPYC)."]}}